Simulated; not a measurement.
{"formula": "Sc3TaRu4", "space_group": "I4/mmm", "property": "orbital make-up of the electronic states", "method": {"name": "r²SCAN, with Löwdin's projections of the states", "program": "our DFT code", "known_error": "In our tests on 61 crystals, our DFT code and VASP agreed within 0.05 eV on a centre and 1 point on a share nine times in ten, but another choice of orbitals often changes a share by 10 to 60% of itself, and typically moves a centre by 0.1 eV, or by 0.3 for an early metal's d and 0.7 for a metal's p."}, "notes": ["Our DFT code projects the states on free atoms' orbitals, made orthogonal by Löwdin's method, and our own script averages over energy, so counts and shares are approximate.", "A shell's centre is the mean energy of the middle 80% of its filled states, over all its element's atoms, and its marks are the means around their 10% and 90% points. Its count includes its share of the bonds, so a formally empty shell has one too.", "Energies are from the Fermi level, and states are counted down to −12 eV, or −17 for Sc 3d and Ta 5d. A shell may have gaps between its marks, so its centre is a mean and needn't be a level. Weight in a distant band can pull a mark far out, and the centre too.", "Densities of states are of both spins, and are converged to about 5%, except beside narrow peaks and in dips. Those at the Fermi level are averaged over about 0.1 eV, so beside a steep edge they take in its tail.", "The rest of the states lies in shells that aren't named, such as most elements' outer s, or in no orbital, as between the atoms. Most metals' empty p shells aren't projected on, so their neighbours' counts and shares take in part of that weight.", "The d shell of Sc is wide enough to take in part of the neighbours' states, so its weight in the filled states and at the Fermi level can be too high.", "These states are calculated without spin–orbit coupling, which would split Ta 5d."], "values": {"filled_shells": {"Sc 3d": {"electrons_per_atom": 1.8, "centre_eV": -1.94, "lower_mark_eV": -3.7, "upper_mark_eV": -0.4}, "Ta 5d": {"electrons_per_atom": 3.7, "centre_eV": -2.67, "lower_mark_eV": -3.9, "upper_mark_eV": -0.7}, "Ru 4d": {"electrons_per_atom": 7.5, "centre_eV": -2.02, "lower_mark_eV": -3.6, "upper_mark_eV": -0.7}}, "states_at_the_fermi_level_per_eV_per_atom": 0.42, "mean_states_per_eV_per_atom_in_ranges_from_the_fermi_level": {"−1.5 to 0 eV": 1.27, "−0.3 to 0 eV": 0.6, "0 to 0.3 eV": 0.34, "0 to 1.5 eV": 0.25}, "shares_at_the_fermi_level_percent": {"Ru 4d": 33, "Sc 3d": 26, "Ta 5d": 13, "the rest": 29}, "states_at_the_fermi_level_per_eV_per_atom_of_its_element": {"Sc 3d": 0.29, "Ta 5d": 0.42, "Ru 4d": 0.27}}, "structure": {"cell": {"a": 4.489, "c": 12.741}, "sites": [["Sc", "2a", 0, 0, 0], ["Sc", "4e", 0, 0, 0.2489], ["Ta", "2b", 0, 0, 0.5], ["Ru", "8g", 0, 0.5, 0.1206]], "relaxed_in": "r²SCAN", "starting_structure": "a calculated one from the Alexandria database"}, "ground_state": {"method": "r²SCAN", "program": "our DFT code", "energy_above_hull_meV_per_atom": 0, "magnetic_order": "none"}, "notes_on_the_results": {"notes": ["Within 1.5 eV of the Fermi level the density of states, per eV and atom and averaged over about 0.1 eV, is highest (1.98) at −1.10 eV. Within 1.5 eV of the Fermi level it is lowest (0.14) at +1.05 eV."]}, "run_times": {"this_property": ["Our DFT code, r²SCAN single point with density of states (8 atoms, 9×9×9 k-mesh, 16×16×16 k-mesh for the density of states): 20 s on 16 vCPUs (AMD EPYC)."]}}